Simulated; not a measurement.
{"formula": "Tl2CrCl3F", "space_group": "Cmmm", "property": "electric field gradients and quadrupole couplings", "method": {"name": "r²SCAN+U+rVV10 (U = 1 eV on Cr)", "program": "dft", "known_error": "In our tests on 74 crystals, none a known magnet or with a U, 83 quadrupole couplings lay typically 10% from the measured ones, but small ones can be far off, and in four salts with nearly degenerate d orbitals Fe's Mössbauer splittings were mostly 1.6 to 3 times too large."}, "notes": ["The gradients are for atoms at rest. Vzz is the tensor's principal value of largest size. A coupling is the size of eQVzz/h, for the isotope's tabulated quadrupole moment Q (Stone, IAEA, INDC(NDS)-0833, 2021). A site's number counts its element's sites in the structure's order.", "Spin–orbit coupling is left out, which can move the gradients at and beside Tl. In our tests it moved some heavy elements' by next to nothing, and Bi's in Bi₂Se₃ by over half.", "We haven't compared a gradient at Tl with measurement, so the known error doesn't cover it.", "The gradients are those of the magnetic state, whose order, uneven filling of the orbitals or slight distortion can give a site a gradient or an asymmetry that the structure's symmetry forbids. Where it makes a site's atoms differ, the largest is given. An NQR line leaves out the hyperfine field of that order, which would split it.", "The remaining notes are on the crystal's structure and ground state.", "In our tests on five chlorides and bromides, the gap in r²SCAN with a U was up to 1.5 eV too narrow. We have tested no fluoride, whose gap may be several eV too narrow.", "With spin–orbit coupling a gap in r²SCAN+U+rVV10 is usually too narrow, so it needn't be nearer the real one than the gap without.", "r²SCAN+U+rVV10 can choose the wrong magnetic order, or give one to a crystal that really has none.", "With a U, an order of the d orbitals can distort a crystal far more than it really does."], "caution": "Some of these results are doubtful; see the notes after them.", "structure": {"cell": {"a": 5.339, "b": 15.396, "c": 3.92}, "sites": [["Tl", "4i", 0, 0.1586, 0], ["Cr", "2c", 0.5, 0, 0.5], ["Cl", "2d", 0, 0, 0.5], ["Cl", "4j", 0, 0.339, 0.5], ["F", "2b", 0.5, 0, 0]], "relaxed_in": "r²SCAN+U+rVV10 (U = 1 eV on Cr)", "starting_structure": "a calculated one from the Alexandria database"}, "values": {"sites": {"Tl": {"Vzz_1e21_V_per_m2": 1.59, "asymmetry": 0.24}, "Cr": {"Vzz_1e21_V_per_m2": 6.07, "asymmetry": 0.7, "isotope": "53Cr", "quadrupole_coupling_size_MHz": 22.0, "highest_NQR_line_MHz": 11.9}, "Cl1": {"Vzz_1e21_V_per_m2": 2.56, "asymmetry": 0.96, "Vzz_axis": "along a (towards a neighbouring Cr)", "isotope": "35Cl", "quadrupole_coupling_size_MHz": 5.05, "highest_NQR_line_MHz": 2.89}, "Cl2": {"Vzz_1e21_V_per_m2": 4.32, "asymmetry": 0.52, "Vzz_axis": "along b (towards a neighbouring Cr)", "isotope": "35Cl", "quadrupole_coupling_size_MHz": 8.53, "highest_NQR_line_MHz": 4.45}, "F": {"Vzz_1e21_V_per_m2": 11.1, "asymmetry": 0.11}}}, "ground_state": {"method": "r²SCAN+U+rVV10", "program": "dft", "energy_above_hull_meV_per_atom": 0, "magnetic_order": "antiferromagnetic"}, "notes_on_the_results": {"notes": ["By Löwdin's projections, Cl1's p orbital along the axis of Vzz holds 1.84 electrons, and the two across it 1.82 each on average; Cl2's p orbital along the axis of Vzz holds 1.79 electrons, and the two across it 1.84 each on average. These counts move charge from anions to cations, so they compare only between sites with like neighbours, and to about 0.03 electron. In our tests an imbalance of under 0.2 electron followed the gradient poorly.", "Where the asymmetry is near 1, Vzz's sign and axis say little.", "The remaining notes are on the crystal's structure and ground state.", "The crystal's relaxation began in space group Immm with 7 atoms in the primitive cell, and didn't keep that symmetry.", "The lowest calculated mixture of competing phases rests on the fitted energy of Cr, with which that metal's compounds are usually off by 0.1 eV for each of its atoms, and seldom by over 0.3. Alloys and other metal-rich compounds of Cr are left out in r²SCAN+U+rVV10, and one of them might lower the mixture.", "The electrons with a U may settle in several states, and this is the lowest that a search found in this cell."]}, "run_times": {"this_property": ["r²SCAN+U+rVV10 single point with electric field gradients (14 atoms, 144 k-points, spin-polarised): 82 s on 16 vCPUs (Intel Xeon).", "r²SCAN+U+rVV10 single point (14 atoms, 144 k-points, spin-polarised): 28 s on 16 vCPUs (Intel Xeon).", "Together these used 29 vCPU-minutes."]}}